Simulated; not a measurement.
{"material": "amorphous SiO₂/largely crystalline HfO₂ with an oxide layer of 75% Sn and 25% Lu", "family": "dipole layers between amorphous silica and largely crystalline hafnia", "design": {"dopant": "Lu", "codopant": "Sn", "share": 75}, "added_cations_1e14_per_cm2": {"Lu": 1.81, "Sn": 5.44}, "method": "Learned potentials made this structure. NEP89 quenched the two films, and PET-MAD relaxed them, and then, with every mass set to 25 u, melted the middle of the stack at 5000 K, held it at 3200 K for 4.5 ps, cooled it to 1400 K in 9 ps and then to 100 K, and relaxed it. r²SCAN at 500 eV (PAW, Γ point, dipole correction) then relaxed it for up to 12 steps, towards 0.12 eV/Å. Atoms tagged 0 stayed where the potentials put them, and those tagged 2 moved as one body. The undoped stacks' and crystalline oxides' values were calculated beforehand in the DFT code, with the same PAW files. A threshold shift is the vacuum step of a blank, which is the same stack with a layer of HfO₂, less this stack's.", "check_against_measurements": "This method missed its check: for six elements, differences between mean shifts were 0.32 V off, where 0.25 was allowed and predicting no change gives 0.44. That supports a large change's direction, and not its size. The other quantities are unchecked. No measured shift was compared for Lu. No measured shift was compared for Sn.", "limits": "There is no silicon channel, gate metal or fixed charge, and the layer was put at the interface by hand. The potentials have no explicit long-range electrostatics. PET-MAD's energies favour large dipoles more than r²SCAN's do, so it probably exaggerates differences between layers. The slab's free faces can set its gap. The melt's height is fixed by an assumed volume for each oxide, which the added thickness mostly repeats.", "note": "This is one small glass. Its step scatters from glass to glass by 0.6 to 1.2 V, depending on the layer, so only the mean of many is a prediction. A state's shares are as the DFT code divides it among the atoms, and another division would give other shares.", "zero_of_the_shifts": "The blank only adds HfO₂ to HfO₂, which should shift nothing, yet its vacuum step lies 0.26 ± 0.05 V from that of the stack with no layer, for an unknown cause. So the zero of these shifts is unsure by about that much, and those from the blank were mostly more negative than the measured ones. This layer's mean shift is negative from the blank and positive from the stack with no layer, so the calculation doesn't show which way it moves a threshold.", "threshold_shift_of_all_cells_V": {"mean": -0.09, "standard_error": 0.071, "cells": 122, "mean_from_the_stack_with_no_layer": 0.162}, "r2SCAN": {"vacuum_step_hafnia_less_silica_eV": -2.559, "slab_gap_eV": 2.967, "highest_filled_state_shares": {"Si": 0.03, "O": 0.93, "Hf": 0.0, "Lu": 0.03, "Sn": 0.0}, "lowest_empty_state_shares": {"Si": 0.01, "O": 0.54, "Hf": 0.15, "Lu": 0.01, "Sn": 0.29}, "threshold_shift_V": 0.694, "largest_force_left_eV_per_angstrom": 0.115, "dopants": {"Lu": {"effective_coordination_number": 4.87, "oxygen_bond_angstrom": 2.23, "share_of_its_oxygens_on_Si": 0.64, "share_of_its_oxygens_on_Hf": 0.64}, "Sn": {"effective_coordination_number": 5.19, "oxygen_bond_angstrom": 2.041, "share_of_its_oxygens_on_Si": 0.26, "share_of_its_oxygens_on_Hf": 0.74}}, "Si_O_Si_bridges": 41, "oxygens_on_one_Si": 14, "O_O_bonds": 0}, "structure_from_the_learned_potentials": {"cell_angstrom": [10.5, 10.5, 29.0], "elements": "Si O O O O Si O Si O O O O O O O O Si O O O O Si Si O Si Si Si Si O O O O O O O O O Si O O O Si Si O O O Si O Si Si Si Si O O Si O O O O O O O Si Si O O Si Si O Si O O O O O O O Hf O O O O O O Hf Hf Hf Hf Hf Hf Hf O O Hf Hf Hf Hf Hf Hf Hf Hf Hf Hf O O O O O Hf O O O Hf O O Hf O O O O O O O O O O O O O Hf O O Hf O O O O O Hf O O O O O O O Lu O O O O O O Sn O Lu Sn O Sn O Sn O Sn O Sn O O", "tags": "00000110011001011111111110001000100000011011111001110100100101001111111022111212111212111222212111111221221221112122111222122212221122221112211211111111111111111111111", "positions_angstrom": [[9.438, 1.567, 7.2], [3.667, 6.087, 7.359], [10.252, 8.343, 5.579], [7.912, 2.169, 7.353], [0.241, 3.894, 8.481], [10.322, 9.055, 11.619], [3.915, 0.977, 14.832], [0.986, 3.529, 7.108], [6.335, 0.138, 7.114], [7.069, 6.11, 11.293], [4.343, 1.189, 11.128], [3.45, 8.221, 8.883], [4.907, 9.695, 5.222], [1.676, 2.04, 10.399], [9.073, 8.654, 8.079], [2.609, 2.528, 12.732], [1.285, 6.581, 11.854], [4.063, 3.417, 10.489], [0.743, 5.606, 10.633], [3.859, 7.967, 13.957], [1.212, 8.197, 11.547], [6.104, 7.098, 10.456], [5.389, 0.942, 15.523], [9.434, 5.837, 15.615], [10.131, 4.936, 9.618], [6.342, 1.71, 7.469], [2.511, 9.424, 8.292], [1.383, 8.343, 5.783], [8.553, 8.229, 15.835], [2.467, 2.821, 7.23], [5.47, 8.047, 7.163], [5.261, 2.635, 6.653], [7.694, 4.31, 12.892], [9.355, 0.16, 6.419], [1.267, 4.969, 6.434], [10.402, 2.577, 6.344], [9.43, 6.233, 8.819], [3.481, 10.419, 5.634], [10.253, 1.352, 8.594], [1.767, 10.248, 9.389], [5.24, 6.352, 9.316], [2.72, 5.62, 6.113], [0.499, 0.443, 16.336], [9.049, 4.054, 10.493], [5.808, 1.82, 8.974], [5.078, 7.777, 11.522], [3.07, 2.288, 11.234], [7.583, 8.795, 5.834], [6.082, 9.27, 6.299], [5.324, 2.328, 10.41], [4.207, 7.018, 12.722], [8.757, 7.665, 9.288], [2.229, 6.995, 5.349], [8.9, 2.215, 12.563], [9.071, 9.065, 6.49], [2.196, 9.582, 5.064], [7.226, 3.237, 18.47], [1.453, 8.596, 7.389], [3.56, 4.339, 5.446], [7.161, 7.918, 9.548], [3.37, 10.364, 7.275], [9.365, 8.157, 10.682], [4.518, 7.212, 8.172], [3.714, 2.834, 6.133], [6.702, 2.816, 11.094], [0.342, 6.323, 13.17], [8.169, 3.285, 11.648], [6.842, 5.686, 12.831], [0.31, 3.181, 18.562], [0.702, 0.865, 9.848], [10.41, 0.071, 11.034], [3.457, 1.497, 5.203], [0.282, 9.802, 21.909], [3.786, 2.028, 22.118], [0.125, 5.94, 18.083], [5.686, 5.944, 19.92], [5.522, 8.654, 20.156], [7.285, 0.556, 23.498], [5.477, 3.425, 20.327], [7.281, 9.802, 21.911], [5.373, 6.611, 16.408], [5.265, 5.8, 13.173], [2.147, 3.447, 20.239], [5.533, 6.963, 23.929], [7.352, 10.005, 19.746], [3.784, 0.554, 23.497], [7.277, 5.889, 15.907], [9.019, 2.167, 18.49], [7.731, 10.023, 16.198], [2.033, 8.393, 22.394], [9.034, 3.146, 22.414], [9.032, 4.52, 23.883], [2.034, 1.706, 23.933], [9.052, 7.312, 18.586], [5.534, 8.393, 22.394], [0.294, 10.024, 19.76], [2.212, 2.321, 18.373], [1.979, 7.346, 18.47], [5.548, 7.36, 18.474], [3.798, 4.788, 19.888], [3.75, 10.047, 19.706], [7.282, 5.813, 23.508], [3.783, 5.813, 23.508], [3.802, 6.137, 18.339], [9.032, 6.962, 23.929], [5.532, 9.767, 23.861], [2.037, 4.322, 17.12], [2.031, 4.52, 23.883], [5.534, 3.145, 22.414], [2.4, 7.105, 16.409], [6.924, 0.932, 14.817], [1.926, 0.728, 19.81], [0.283, 5.812, 23.507], [1.952, 5.969, 19.983], [3.781, 4.553, 21.929], [0.284, 0.556, 23.497], [9.063, 0.673, 20.012], [9.508, 0.525, 15.61], [0.064, 0.611, 17.937], [0.282, 4.554, 21.927], [5.533, 4.521, 23.882], [7.284, 4.555, 21.928], [2.077, 8.689, 20.175], [0.284, 2.031, 22.118], [9.036, 9.765, 23.862], [2.032, 6.962, 23.927], [5.67, 0.656, 19.841], [3.783, 7.276, 22.112], [0.282, 7.276, 22.11], [9.034, 8.392, 22.394], [9.003, 5.935, 20.058], [7.452, 6.059, 17.987], [2.035, 3.145, 22.414], [9.034, 1.705, 23.936], [7.283, 7.276, 22.111], [7.285, 2.031, 22.119], [7.668, 0.624, 17.892], [9.015, 3.414, 20.264], [0.293, 4.736, 19.846], [5.536, 1.705, 23.936], [2.034, 9.768, 23.862], [0.249, 8.487, 18.358], [8.977, 8.607, 20.213], [3.778, 9.801, 21.909], [9.71, 9.03, 13.136], [7.576, 6.692, 13.914], [8.368, 2.586, 14.594], [7.304, 8.611, 18.167], [9.252, 3.074, 16.605], [5.568, 9.886, 16.115], [3.762, 0.953, 18.228], [3.866, 4.119, 14.998], [0.759, 3.602, 14.631], [5.484, 2.179, 18.522], [5.55, 2.128, 16.57], [3.412, 9.01, 15.691], [0.197, 4.444, 16.348], [1.415, 9.716, 15.894], [7.308, 4.702, 19.867], [2.863, 6.294, 12.131], [2.556, 2.664, 14.663], [7.044, 4.151, 15.38], [3.589, 5.474, 16.348], [3.944, 3.496, 18.328], [9.533, 7.373, 14.217], [3.767, 8.659, 18.153], [1.588, 1.738, 16.344]]}, "structure_after_r2SCAN": {"cell_angstrom": [10.5, 10.5, 29.0], "elements": "Si O O O O Si O Si O O O O O O O O Si O O O O Si Si O Si Si Si Si O O O O O O O O O Si O O O Si Si O O O Si O Si Si Si Si O O Si O O O O O O O Si Si O O Si Si O Si O O O O O O O Hf O O O O O O Hf Hf Hf Hf Hf Hf Hf O O Hf Hf Hf Hf Hf Hf Hf Hf Hf Hf O O O O O Hf O O O Hf O O Hf O O O O O O O O O O O O O Hf O O Hf O O O O O Hf O O O O O O O Lu O O O O O O Sn O Lu Sn O Sn O Sn O Sn O Sn O O", "tags": "00000110011001011111111110001000100000011011111001110100100101001111111022111212111212111222212111111221221221112122111222122212221122221112211211111111111111111111111", "positions_angstrom": [[9.438, 1.567, 7.2], [3.667, 6.087, 7.359], [10.252, 8.343, 5.579], [7.912, 2.169, 7.353], [0.241, 3.894, 8.481], [10.409, 9.078, 11.561], [4.088, 1.058, 14.737], [0.986, 3.529, 7.108], [6.335, 0.138, 7.114], [7.119, 6.057, 11.214], [4.37, 1.196, 11.108], [3.45, 8.221, 8.883], [4.907, 9.695, 5.222], [1.721, 2.074, 10.339], [9.073, 8.654, 8.079], [2.628, 2.534, 12.67], [1.389, 6.603, 11.781], [4.127, 3.436, 10.486], [0.808, 5.632, 10.583], [3.984, 7.976, 13.905], [1.3, 8.218, 11.475], [6.16, 7.082, 10.409], [5.568, 1.017, 15.403], [9.617, 5.94, 15.583], [10.169, 4.958, 9.594], [6.342, 1.71, 7.469], [2.511, 9.424, 8.292], [1.383, 8.343, 5.783], [8.689, 8.288, 15.741], [2.467, 2.821, 7.23], [5.47, 8.047, 7.163], [5.261, 2.635, 6.653], [7.769, 4.291, 12.849], [9.355, 0.16, 6.419], [1.267, 4.969, 6.434], [10.402, 2.577, 6.344], [9.43, 6.233, 8.819], [3.481, 10.419, 5.634], [10.253, 1.352, 8.594], [1.787, 10.259, 9.39], [5.272, 6.345, 9.292], [2.72, 5.62, 6.113], [0.678, 0.492, 16.225], [9.096, 4.078, 10.471], [5.826, 1.814, 8.975], [5.174, 7.782, 11.49], [3.109, 2.302, 11.176], [7.583, 8.795, 5.834], [6.082, 9.27, 6.299], [5.369, 2.327, 10.405], [4.313, 7.019, 12.671], [8.79, 7.67, 9.284], [2.229, 6.995, 5.349], [9.01, 2.221, 12.481], [9.071, 9.065, 6.49], [2.196, 9.582, 5.064], [7.431, 3.29, 18.375], [1.453, 8.596, 7.389], [3.56, 4.339, 5.446], [7.205, 7.938, 9.551], [3.37, 10.364, 7.275], [9.425, 8.163, 10.67], [4.518, 7.212, 8.172], [3.714, 2.834, 6.133], [6.755, 2.792, 11.089], [0.478, 6.349, 13.122], [8.231, 3.273, 11.59], [6.955, 5.689, 12.766], [0.517, 3.203, 18.502], [0.734, 0.894, 9.821], [10.458, 0.103, 11.018], [3.457, 1.497, 5.203], [0.5, 9.871, 21.796], [4.004, 2.097, 22.005], [0.33, 6.003, 17.994], [5.895, 6.004, 19.822], [5.721, 8.713, 20.054], [7.503, 0.625, 23.385], [5.69, 3.488, 20.219], [7.499, 9.871, 21.798], [5.54, 6.682, 16.314], [5.389, 5.83, 13.16], [2.37, 3.508, 20.129], [5.751, 7.032, 23.816], [7.57, 10.072, 19.631], [4.003, 0.623, 23.384], [7.443, 5.989, 15.815], [9.219, 2.228, 18.378], [7.901, 10.096, 16.077], [2.251, 8.462, 22.281], [9.252, 3.215, 22.301], [9.25, 4.589, 23.77], [2.253, 1.775, 23.82], [9.256, 7.381, 18.47], [5.752, 8.462, 22.281], [0.5, 10.091, 19.648], [2.415, 2.379, 18.265], [2.177, 7.401, 18.375], [5.752, 7.424, 18.383], [4.004, 4.846, 19.778], [3.959, 10.103, 19.593], [7.501, 5.881, 23.395], [4.001, 5.882, 23.395], [4.01, 6.203, 18.249], [9.251, 7.03, 23.816], [5.75, 9.836, 23.748], [2.221, 4.388, 17.058], [2.249, 4.589, 23.77], [5.753, 3.214, 22.302], [2.58, 7.156, 16.325], [7.096, 1.016, 14.697], [2.129, 0.789, 19.708], [0.501, 5.881, 23.394], [2.159, 6.029, 19.884], [4.0, 4.622, 21.816], [0.502, 0.625, 23.384], [9.273, 0.739, 19.917], [9.683, 0.601, 15.522], [0.264, 0.655, 17.829], [0.5, 4.623, 21.814], [5.751, 4.59, 23.769], [7.502, 4.623, 21.815], [2.295, 8.751, 20.07], [0.502, 2.1, 22.005], [9.254, 9.834, 23.749], [2.25, 7.031, 23.814], [5.889, 0.715, 19.722], [4.002, 7.345, 21.999], [0.5, 7.344, 21.997], [9.252, 8.46, 22.281], [9.205, 6.003, 19.944], [7.634, 6.134, 17.896], [2.253, 3.214, 22.301], [9.252, 1.774, 23.823], [7.501, 7.344, 21.998], [7.504, 2.099, 22.006], [7.887, 0.676, 17.782], [9.212, 3.491, 20.153], [0.503, 4.794, 19.735], [5.754, 1.774, 23.823], [2.253, 9.836, 23.749], [0.458, 8.546, 18.262], [9.183, 8.667, 20.098], [3.997, 9.87, 21.796], [9.838, 9.073, 13.093], [7.751, 6.708, 13.795], [8.544, 2.679, 14.501], [7.492, 8.678, 18.061], [9.462, 3.154, 16.527], [5.747, 9.958, 15.989], [3.968, 1.017, 18.136], [4.025, 4.162, 14.926], [0.941, 3.7, 14.557], [5.691, 2.243, 18.416], [5.746, 2.178, 16.475], [3.586, 9.078, 15.602], [0.387, 4.53, 16.257], [1.556, 9.744, 15.772], [7.517, 4.774, 19.754], [2.966, 6.309, 12.076], [2.712, 2.722, 14.578], [7.229, 4.246, 15.342], [3.773, 5.535, 16.255], [4.159, 3.56, 18.215], [9.691, 7.425, 14.145], [3.973, 8.73, 18.04], [1.774, 1.783, 16.244]]}, "run_times": ["melt and quench of 2 cells with the learned potential PET-MAD, 64 runs (167 atoms): 2,305 to 6,877 s each on 4 vCPUs (AMD EPYC, Intel Xeon).", "r²SCAN relaxation, 128 runs (167 atoms): 154 to 1,148 s each on 16 vCPUs (AMD EPYC, Intel Xeon).", "HSE06 single point, 4 runs (167 atoms): 559 to 958 s each on 16 vCPUs (AMD EPYC, Intel Xeon)."]}